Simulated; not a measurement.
{"formula": "LaAlGeO5", "space_group": "C2/c", "property": "Bader charges", "method": {"name": "r²SCAN, with Bader's analysis of the density", "program": "our DFT code", "known_error": "In our tests on over 100 crystals, our DFT code's and VASP's mean charges of an element differed by 0.01 e in the median, and by about 0.3 e at most, in perchlorates, where our DFT code's match a calculation with all the electrons."}, "notes": ["Sites are numbered by element in the order of the structure's list, and are given only where an element's atoms differ by 0.05 e or more.", "A Bader charge is not an oxidation state: in a salt it's usually smaller, and in an alloy it also counts how the atoms share the space.", "Our own script averages the atoms' charges, and gives any maximum of the density on a bond between two like atoms of a non-metal or metalloid to those atoms.", "The remaining notes are on the crystal's structure and ground state.", "The gap in r²SCAN is typically 20 to 30% too narrow, by our tests."], "values": {"mean_charges_e": {"La": 2.21, "Al": 2.6, "Ge": 2.43, "O": -1.45}, "charges_of_unlike_sites_e": {"O1": -1.58, "O2": -1.42, "O3": -1.41}, "mean_basin_volumes_Å3": {"La": 17.7, "Al": 3.3, "Ge": 7.6, "O": 13.4}}, "structure": {"cell": {"a": 6.677, "b": 8.913, "c": 6.894, "beta": 110.81}, "sites": [["La", "4e", 0, 0.3269, 0.25], ["Al", "4a", 0, 0, 0], ["Ge", "4e", 0, 0.6869, 0.25], ["O", "4e", 0, 0.0649, 0.25], ["O", "8f", 0.1052, 0.1992, 0.602], ["O", "8f", 0.1866, 0.4305, 0.9308]], "relaxed_in": "r²SCAN", "starting_structure": "a calculated one from the Alexandria database"}, "ground_state": {"method": "r²SCAN", "program": "our DFT code", "energy_above_hull_meV_per_atom": 28, "magnetic_order": "none"}, "run_times": {"this_property": ["Our DFT code, r²SCAN single point with Bader charges (16 atoms, 245 k-points): 9 s on 16 vCPUs (AMD EPYC)."]}}